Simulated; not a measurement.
{"formula": "V6Cr5Ga", "space_group": "Immm", "property": "electric field gradients and quadrupole couplings", "method": {"name": "r²SCAN", "program": "dft", "known_error": "In our tests on 74 crystals, none a known magnet or with a U, 83 quadrupole couplings lay typically 10% from the measured ones, but small ones can be far off, and in four salts with nearly degenerate d orbitals Fe's Mössbauer splittings were mostly 1.6 to 3 times too large."}, "notes": ["The gradients are for atoms at rest. Vzz is the tensor's principal value of largest size. A coupling is the size of eQVzz/h, for the isotope's tabulated quadrupole moment Q (Stone, IAEA, INDC(NDS)-0833, 2021). A site's number counts its element's sites in the structure's order.", "The gradients are those of the magnetic state, whose order, uneven filling of the orbitals or slight distortion can give a site a gradient or an asymmetry that the structure's symmetry forbids. Where it makes a site's atoms differ, the largest is given. An NQR line leaves out the hyperfine field of that order, which would split it.", "The remaining notes are on the crystal's structure and ground state.", "r²SCAN puts the magnetic metals Cr, Fe and Co too low in energy beside many of their compounds, so one that has been made can seem unstable, most of all where that element is among its competing phases.", "r²SCAN can give a metal moments that are too large, or that the real one lacks, and can choose the wrong order."], "values": {"sites": {"V1": {"Vzz_1e21_V_per_m2": 2.03, "asymmetry": 0.57, "isotope": "51V", "quadrupole_coupling_size_MHz": 2.56, "highest_NQR_line_MHz": 0.529}, "V2": {"Vzz_1e21_V_per_m2": 1.57, "asymmetry": 0.3, "isotope": "51V", "quadrupole_coupling_size_MHz": 1.97, "highest_NQR_line_MHz": 0.418}, "Cr1": {"Vzz_1e21_V_per_m2": 4.9, "asymmetry": 0.05, "isotope": "53Cr", "quadrupole_coupling_size_MHz": 17.8, "highest_NQR_line_MHz": 8.89}, "Cr2": {"Vzz_1e21_V_per_m2": -0.2, "asymmetry": 0.53, "isotope": "53Cr", "quadrupole_coupling_size_MHz": 0.724, "highest_NQR_line_MHz": 0.379}, "Cr3": {"Vzz_1e21_V_per_m2": -2.29, "asymmetry": 0.48, "isotope": "53Cr", "quadrupole_coupling_size_MHz": 8.29, "highest_NQR_line_MHz": 4.3}, "Ga": {"Vzz_1e21_V_per_m2": 1.19, "asymmetry": 0.33, "Vzz_axis": "along b", "isotope": "69Ga", "quadrupole_coupling_size_MHz": 4.91, "highest_NQR_line_MHz": 2.5}}}, "structure": {"cell": {"a": 4.152, "b": 5.955, "c": 12.525}, "sites": [["V", "4g", 0, 0.234, 0], ["V", "8l", 0, 0.2556, 0.3299], ["Cr", "2b", 0, 0.5, 0.5], ["Cr", "4i", 0, 0, 0.1683], ["Cr", "4j", 0.5, 0, 0.3392], ["Ga", "2c", 0.5, 0.5, 0]], "relaxed_in": "r²SCAN", "starting_structure": "a calculated one from the Alexandria database"}, "ground_state": {"method": "r²SCAN", "program": "dft", "energy_above_hull_meV_per_atom": 64, "magnetic_order": "ferrimagnetic"}, "notes_on_the_results": {"notes": ["By Löwdin's projections, Ga's p orbital along the axis of Vzz holds 0.95 electrons, and the two across it 0.99 each on average. These counts move charge from anions to cations, so they compare only between sites with like neighbours, and to about 0.03 electron. In our tests an imbalance of under 0.2 electron followed the gradient poorly.", "At V1, V2, Cr1, Cr2 and Cr3, a coarser mesh of k-points may change the gradient by up to a quarter, or by 0.04 × 10²¹ V/m² where it is small."]}, "run_times": {"this_property": ["r²SCAN single point with electric field gradients, 2 runs (12 atoms, spin-polarised): 61 s (560 k-points) and 97 s (1,125 k-points) on 16 vCPUs (AMD EPYC).", "r²SCAN single point (12 atoms, 560 k-points, spin-polarised): 55 s on 16 vCPUs (AMD EPYC).", "Together these used 57 vCPU-minutes."]}}